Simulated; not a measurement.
{"formula": "LaAgOTe", "space_group": "P4/nmm", "property": "phonon spectrum", "method": {"name": "harmonic phonons by finite displacements in r²SCAN", "program": "The DFT code for the forces and phonopy 4.13 for the interpolation, with our own scripts for the force constants and sums", "known_error": "In our tests of r²SCAN on insulators without moments, the highest optical frequency at Γ, without any longitudinal shift, was typically 1.3% from the measured one (91 crystals) and the entropy at 298 K 1.2% (62), with nine in ten within about 6 and 4%, but one soft polar mode was 30% too low."}, "notes": ["The force constants are from frozen waves at 8 distinct wavevectors, on a superlattice that is at least 11 Å across.", "The LO–TO splitting is from Born charges and ε∞ found by perturbation theory with r²SCAN.", "The optical frequencies at Γ are without the shift of the longitudinal modes.", "The sums over the modes are given whether or not the crystal survives to each temperature, and leave out anharmonicity and thermal expansion.", "An instability between the calculated wavevectors could be missed, as could a weak one to a uniform strain.", "The Debye temperature is that of a Debye spectrum with the same mean frequency, and can lie far from the usual one, which rests on the sound waves.", "The dispersion's lines are in the reciprocal axes of the conventional cell, and run from Γ up to the wave that doubles the primitive cell. A point with * is interpolated, which is least sure for the lowest branches, and can make a real mode imaginary. At ζ = 0 the longitudinal modes have their shift for that direction.", "The values leave out spin–orbit coupling.", "The remaining notes are on the crystal's structure and ground state.", "r²SCAN puts Cu's and Ag's filled d levels too high, so such a compound's gap is typically 0.6 to 1.1 eV too narrow, and can close.", "With spin–orbit coupling a gap in r²SCAN is usually too narrow, so it needn't be nearer the real one than the gap without."], "structure": {"origin_choice": 2, "cell": {"a": 4.236, "c": 9.983}, "sites": [["Ag", "2a", 0.75, 0.25, 0], ["La", "2c", 0.25, 0.25, 0.3838], ["O", "2b", 0.75, 0.25, 0.5], ["Te", "2c", 0.25, 0.25, 0.802]], "relaxed_in": "r²SCAN", "starting_structure": "a calculated one, made by putting other elements into a structure from the Materials Project or the Crystallography Open Database and relaxing it with the learned potential PET-OMat"}, "values": {"has_imaginary_modes": false, "highest_frequency_cm-1": 498, "optical_frequencies_at_gamma_cm-1": [47, 47, 66, 66, 72, 76, 86, 86, 109, 109, 123, 123, 125, 127, 175, 267, 267, 294, 383, 383, 406], "highest_longitudinal_frequency_at_gamma_cm-1": 498, "frequencies_at_zone_boundary_cm-1": {"Z": [31, 31, 32, 32, 50, 56, 72, 76, 76, 77, 77, 112, 112, 120, 120, 136, 141, 176, 268, 268, 293, 383, 383, 498], "M": [46, 46, 46, 46, 70, 70, 106, 106, 115, 115, 117, 117, 124, 124, 133, 133, 198, 198, 255, 255, 273, 273, 482, 482], "A": [46, 46, 48, 48, 70, 70, 101, 101, 114, 114, 122, 122, 124, 124, 133, 133, 198, 198, 255, 255, 274, 274, 481, 481], "X": [48, 48, 53, 53, 69, 69, 86, 86, 93, 93, 103, 103, 124, 124, 126, 126, 174, 174, 308, 308, 328, 328, 422, 422], "R": [51, 51, 53, 53, 68, 68, 81, 81, 93, 93, 103, 103, 124, 124, 127, 127, 174, 174, 305, 305, 328, 328, 425, 425]}, "dispersion_cm-1": {"(ζ, 0, 0)": {"ζ = 0": [0, 0, 0, 47, 47, 66, 66, 72, 76, 86, 105, 109, 109, 123, 123, 125, 127, 175, 267, 294, 365, 383, 383, 406], "ζ = 1/8*": [21, 22, 35, 53, 53, 63, 66, 71, 78, 87, 108, 108, 112, 121, 126, 129, 131, 170, 272, 292, 369, 375, 379, 412], "ζ = 1/4*": [36, 42, 46, 57, 65, 65, 68, 80, 81, 89, 105, 113, 117, 119, 126, 130, 149, 167, 284, 292, 344, 368, 395, 421], "ζ = 3/8*": [46, 49, 49, 60, 65, 66, 78, 84, 93, 94, 100, 111, 118, 124, 126, 126, 166, 172, 298, 304, 323, 351, 411, 425], "ζ = 1/2": [48, 48, 53, 53, 69, 69, 86, 86, 93, 93, 103, 103, 124, 124, 126, 126, 174, 174, 308, 308, 328, 328, 422, 422]}, "(ζ, ζ, 0)": {"ζ = 0": [0, 0, 0, 47, 47, 66, 66, 72, 76, 86, 105, 109, 109, 123, 123, 125, 127, 175, 267, 294, 365, 383, 383, 406], "ζ = 1/8*": [27, 29, 43, 53, 58, 66, 67, 70, 78, 96, 108, 109, 113, 125, 126, 129, 134, 168, 264, 292, 361, 369, 390, 420], "ζ = 1/4": [38, 49, 56, 59, 61, 67, 77, 80, 101, 110, 111, 111, 119, 125, 127, 129, 160, 176, 257, 287, 324, 331, 435, 448], "ζ = 3/8*": [43, 48, 51, 54, 67, 70, 91, 98, 109, 116, 116, 118, 121, 126, 130, 131, 186, 192, 254, 278, 281, 291, 469, 472], "ζ = 1/2": [46, 46, 46, 46, 70, 70, 106, 106, 115, 115, 117, 117, 124, 124, 133, 133, 198, 198, 255, 255, 273, 273, 482, 482]}, "(0, 0, ζ)": {"ζ = 0": [0, 0, 0, 47, 47, 66, 66, 72, 81, 86, 86, 109, 109, 123, 123, 127, 147, 175, 267, 267, 294, 383, 383, 498], "ζ = 1/8*": [8, 8, 14, 45, 45, 67, 67, 72, 79, 85, 85, 109, 109, 122, 122, 128, 146, 175, 268, 268, 294, 383, 383, 498], "ζ = 1/4*": [17, 17, 27, 42, 42, 70, 70, 72, 73, 83, 83, 110, 110, 122, 122, 131, 145, 175, 268, 268, 293, 383, 383, 498], "ζ = 3/8*": [24, 24, 37, 37, 40, 64, 72, 73, 73, 80, 80, 112, 112, 121, 121, 134, 143, 176, 268, 268, 293, 383, 383, 498], "ζ = 1/2": [31, 31, 32, 32, 50, 56, 72, 76, 76, 77, 77, 112, 112, 120, 120, 136, 141, 176, 268, 268, 293, 383, 383, 498]}}, "density_of_states": {"bin_width_cm-1": 25, "percent_of_modes": [0, 10, 16, 11, 19, 11, 4, 3, 0, 0, 3, 6, 3, 2, 2, 1, 1, 3, 2, 1]}, "mean_frequency_cm-1": 160, "mean_frequency_by_element_cm-1": {"Ag": 73, "La": 125, "O": 340, "Te": 100}, "debye_temperature_of_the_mean_frequency_K": 306, "widest_gap_cm-1": 56, "branch_groups": [{"branches": 18, "range_cm-1": [0, 198], "kinetic_energy_percent": {"Ag": 33, "Te": 33, "La": 32}}, {"branches": 6, "range_cm-1": [254, 498], "kinetic_energy_percent": {"O": 97}}], "zero_point_energy_meV_per_atom": 29.7, "vibrational_free_energy_meV_per_atom": {"50 K": 29, "100 K": 23, "200 K": -2, "298 K": -37, "600 K": -187, "1000 K": -445}, "vibrational_entropy_J_per_K_mol_atoms": {"50 K": 6.6, "100 K": 16.2, "200 K": 29.7, "298 K": 38.7, "600 K": 55.5, "1000 K": 68.1}, "isochoric_heat_capacity_J_per_K_mol_atoms": {"50 K": 10.5, "100 K": 16.9, "200 K": 21.7, "298 K": 23.3, "600 K": 24.5, "1000 K": 24.8}, "isochoric_specific_heat_at_298_K_J_per_g_K": 0.238, "mean_on_site_force_constant_N_per_m": {"Ag": 40, "La": 155, "O": 115, "Te": 83}, "rms_displacement_along_one_axis_at_298_K_Å": {"Ag": 0.14, "La": 0.082, "O": 0.09, "Te": 0.1}, "rms_displacement_along_one_axis_at_0_K_Å": {"Ag": 0.05, "La": 0.034, "O": 0.059, "Te": 0.039}, "rms_displacement_by_axis_at_298_K_Å": {"Ag": {"c": 0.142, "perpendicular to c": 0.139}, "La": {"c": 0.09, "perpendicular to c": 0.078}, "O": {"c": 0.101, "perpendicular to c": 0.085}, "Te": {"c": 0.098, "perpendicular to c": 0.101}}}, "ground_state": {"method": "r²SCAN", "program": "dft", "energy_above_hull_meV_per_atom": 0, "magnetic_order": "none"}, "notes_on_the_results": {"notes": ["The zone's boundary is listed only where a wave doubles the cell. The softest mode there has 68% of its kinetic energy on La and 21% on Te, and moves the atoms mostly perpendicular to c."]}, "run_times": {"this_property": ["r²SCAN single point, 9 runs (8 atoms, 128 k-points): 13 to 34 s each on 4 vCPUs (AMD EPYC), summing to 4.5 min.", "r²SCAN single point, 23 runs: from 13 s (16 atoms, 64 k-points) to 47 s (32 atoms, 32 k-points) on 16 vCPUs (AMD EPYC), summing to 9.7 min.", "r²SCAN DFPT permittivity and Born charges with their ground state (8 atoms, 100 k-points, further k-points of its own for the field's response): 22 s on 16 vCPUs (AMD EPYC).", "phonopy, phonon spectrum and thermal properties from given force constants (8 atoms): 2 s on 4 vCPUs (Intel Xeon).", "phonopy, phonon density of states from given force constants (8 atoms): 2 s on 4 vCPUs (Intel Xeon).", "phonopy, phonon dispersion from given force constants (8 atoms): 2 s on 4 vCPUs (Intel Xeon).", "Together these used 3.0 vCPU-hours."]}}